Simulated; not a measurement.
{"formula": "HfZrCoSi2", "space_group": "C2/m", "property": "magnetic ground state among collinear orders", "method": {"name": "r²SCAN", "program": "dft", "known_error": "On metals of V to Ni other than oxides and halides in our tests, it told rightly whether a magnet has a net moment or is an antiferromagnet in 82 of 96, made strong magnets' net moments 14% too large on average, and gave moments to 13 of 22 that have no magnetic order. Its competing phases and elements may have used any of our builds. Put on one zero, their energies agreed within 0.13 meV per atom in nine of ten, but about one magnetic run in fifty ended in another state."}, "notes": ["The moments are spins alone, and a site's is that within a sphere whose radius is about 0.4 of its atom's shortest bond.", "The values with spin–orbit coupling rest on a further run, with no atom moved and the spins started along c. All the others leave it out.", "Plain r²SCAN's moments in the antiferromagnetic metals that we tested were about right where the measured ones are large, but 1 to 2 μB too high where those are about 2 μB or less. Plain r²SCAN also gives moments, small or large, to many metals that have no magnetic order."], "caution": "Some of these results are doubtful; see the notes after them.", "structure": {"cell": {"a": 9.787, "b": 3.893, "c": 9.379, "beta": 118.4}, "sites": [["Hf", "4i", 0.0004, 0, 0.1734], ["Zr", "4i", 0.1872, 0, 0.6005], ["Co", "4i", 0.2744, 0, 0.1258], ["Si", "4i", 0.3563, 0, 0.9304], ["Si", "4i", 0.488, 0, 0.6247]], "relaxed_in": "r²SCAN", "starting_structure": "a calculated one from the Open Quantum Materials Database"}, "values": {"magnetic_order": "antiferromagnetic", "kind_of_order_is_decided_in_this_method": true, "net_moment_μB_per_formula_unit": 0.0, "site_moments_μB": {"Zr": [0.03, -0.03], "Co": [0.85, -0.85]}, "with_spin_orbit": {"sizes_of_spin_moments_μB": {"Co": 0.84}}, "without_it_on_the_same_k_points": {"sizes_of_spin_moments_μB": {"Co": 0.85}}, "list_of_orders": [{"order": "the ground state's order (spins opposed in none of the Co–Co pairs at 2.89 Å, all at 4.77 Å and all at 6.28 Å)", "energy_meV_per_magnetic_atom": -5.9}, {"order": "spins opposed in none of the Co–Co pairs at 2.89 Å, all at 4.77 Å and none at 6.28 Å", "energy_meV_per_magnetic_atom": -3.1}, {"order": "parallel spins", "energy_meV_per_magnetic_atom": 0}, {"order": "spins opposed in 1/4 of the Co–Co pairs at 2.89 Å, all at 4.77 Å and none at 6.28 Å", "energy_meV_per_magnetic_atom": 8.1}, {"order": "spins opposed in all of the Co–Co pairs at 2.89 Å, all at 4.77 Å and none at 6.28 Å (0.4 μB on Co)", "energy_meV_per_magnetic_atom": 42}]}, "ground_state": {"method": "r²SCAN", "program": "dft", "energy_above_hull_meV_per_atom": 0}, "notes_on_the_results": {"notes": ["By their coarse meshes of k-points, the list's energies can be several meV off.", "Spins are parallel out to 3.89 Å, and opposed in all of the Co–Co pairs at 4.73 Å and in all at 5.27 Å. The spins form alternating (100) layers, 4.3 Å apart.", "This is the lowest state found from 14 collinear starts. The list's distances and energies, per Co, are from rougher runs with fewer k-points, on the structure relaxed from parallel spins. With the two compared states relaxed and with the full k-points, this state lies 9.6 meV per Co below parallel spins. The list leaves out further states, from +21 up."]}}